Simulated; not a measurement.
{"formula": "La3Ni8Ga", "space_group": "R3m", "property": "relaxed structure and formation energy", "method": {"name": "r²SCAN", "program": "dft", "known_error": "On alloys and other crystals with few anions or none in our tests, it missed measured formation enthalpies by 0.05 eV per atom and volumes by 1.5% on average. Its competing phases and elements may have used any of our builds. Put on one zero, their energies agreed within 0.13 meV per atom in nine of ten, but about one magnetic run in fifty ended in another state."}, "notes": ["A learned potential took the relaxation's first steps, and DFT finished it. No distortion of lower symmetry was looked for, except any that an order of spins or orbitals brings, so the crystal may be unstable against one.", "The hull is built from a list of measured and predicted phases of these elements, in the same method. Most of those were relaxed by a learned potential and then loosely by DFT, which in a few left the potential's cell as it was.", "In our tests the cohesive energies of 22 transition metals missed by 0.4 eV per atom on average, and a compound carries its elements' errors in proportion.", "The states at the Fermi level are averaged over about 0.1 eV.", "A label such as La1 counts that element's sites, in the structure's order.", "The formation energy is relative to double hcp La, ferromagnetic fcc Ni and α-Ga.", "Our list of phases has no other structure of this formula, so none was compared."], "values": {"formation_energy_eV_per_atom": -0.27, "energy_above_hull_meV_per_atom": 77, "cohesive_energy_eV_per_atom": 4.59, "band_gap_eV": 0.0, "states_at_fermi_level_per_eV_per_atom": 0.59, "unenhanced_sommerfeld_coefficient_mJ_per_K2_per_mol_of_atoms": 1.4, "density_g_per_cm3": 8.6, "volume_Å3_per_atom": 15.38, "magnetic_order": "none", "dimensions_of_bonding": 3, "is_polar": true, "nearest_neighbours_Å": {"Ni–Ni": 2.46, "Ni–Ga": 2.64, "La–Ni": 2.82}, "neighbours": {"La1": "12 Ni (3 at 2.82, 3 at 2.96 and 6 at 3.01 Å), 3 Ga at 2.99 Å and 1 La at 3.20 Å", "La2": "12 Ni (3 at 2.98, 6 at 2.99 and 3 at 3.05 Å) and 4 La (1 at 3.20 and 3 at 3.23 Å)", "La3": "12 Ni (6 at 2.86, 3 at 3.04 and 3 at 3.29 Å), 1 Ga at 3.13 Å and 3 La at 3.23 Å", "Ni1": "6 Ni (3 at 2.46 and 3 at 2.51 Å), 3 Ga at 2.93 Å and 3 La at 2.96 Å [distorted icosahedron]", "Ni2": "6 Ni (3 at 2.58 and 3 at 2.59 Å) and 6 La (3 at 2.98 and 3 at 3.04 Å) [icosahedron]", "Ni3": "6 Ni at 2.51 to 2.58 Å, 1 Ga at 2.64 Å and 5 La (2 at 2.99, 2 at 3.01 and 1 at 3.29 Å) [icosahedron]", "Ni4": "6 Ni at 2.46 to 2.59 Å, 4 La (1 at 2.82, 2 at 2.86 and 1 at 3.05 Å) and 2 Ga at 3.12 Å [icosahedron]", "Ga": "12 Ni (3 at 2.64, 3 at 2.93 and 6 at 3.12 Å) and 4 La (3 at 2.99 and 1 at 3.13 Å)"}, "lowest_mixture_of_other_formulas": [{"formula": "La7Ni16", "space_group": "I-42m", "share_of_atoms": 0.548, "formation_energy_eV_per_atom": -0.278, "structure_is_from": "the Materials Project"}, {"formula": "LaNi4Ga", "space_group": "Cmmm", "share_of_atoms": 0.405, "formation_energy_eV_per_atom": -0.408, "structure_is_by_analogy": true}, {"formula": "LaNiGa", "space_group": "P2_1/c", "share_of_atoms": 0.048, "formation_energy_eV_per_atom": -0.615, "structure_is_from": "the Materials Project"}], "energy_above_that_mixture_meV_per_atom": 77}, "structure": {"cell": {"a": 5.074, "c": 24.833}, "sites": [["La", "3a", 0, 0, 0], ["La", "3a", 0, 0, 0.1287], ["La", "3a", 0, 0, 0.5171], ["Ni", "3a", 0, 0, 0.3166], ["Ni", "3a", 0, 0, 0.8177], ["Ni", "9b", 0.1681, 0.8319, 0.3985], ["Ni", "9b", 0.1678, 0.8322, 0.9034], ["Ga", "3a", 0, 0, 0.643]], "relaxed_in": "r²SCAN", "before_relaxation": {"source": "a calculated one from the Alexandria database", "space_group": "R3m", "cell": {"a": 5.12, "c": 25.019}, "sites": [["La", "3a", 0, 0, 0], ["La", "3a", 0, 0, 0.1289], ["La", "3a", 0, 0, 0.5165], ["Ni", "3a", 0, 0, 0.3169], ["Ni", "3a", 0, 0, 0.8177], ["Ni", "9b", 0.1678, 0.8322, 0.3989], ["Ni", "9b", 0.1678, 0.8322, 0.903], ["Ga", "3a", 0, 0, 0.6422]]}}, "notes_on_the_results": {"notes": ["No lower state came from starting with parallel or opposed spins."]}, "run_times": {"relaxation_and_ground_state": ["The learned potential PET-OMat, first guess at the structure, which DFT may not use (12 atoms): 9 s on 4 vCPUs (AMD EPYC).", "r²SCAN single point, 13 runs (12 atoms): from 11 s (196 k-points, light settings) to 51 s (196 k-points, spin-polarised, light settings) on 4 vCPUs, summing to 9.1 min.", "r²SCAN single point (12 atoms, 196 k-points, spin-polarised, light settings): 31 s on 16 vCPUs (AMD EPYC).", "r²SCAN relaxation (12 atoms, 242 k-points, 6 steps): 13 s on 16 vCPUs (AMD EPYC).", "r²SCAN single point with band energies (12 atoms, 256 k-points, bands at 150 k-points): 23 s on 16 vCPUs (AMD EPYC).", "Together these used 55 vCPU-minutes."]}}